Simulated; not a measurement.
{"formula": "SrNi2Al5", "space_group": "Immm", "property": "plasma frequency and Fermi velocity", "method": {"name": "r²SCAN", "program": "The DFT code and BoltzTraP2 26.3.1", "known_error": "In our tests on 28 metals, its plasma frequencies missed the measured ones by 13% in the median and were mostly too high, most of all in the magnets Fe and FeSn, at 1.7 and 2.6 times the measured."}, "notes": ["BoltzTraP2 interpolated the bands from 1976 irreducible k-points. The sums over the Fermi surface are at 300 K, without spin–orbit coupling. The plasma frequency is Drude's, unscreened. All electrons are taken to have one mean free path λ, which isn't calculated. Correlations that make electrons heavier are left out."], "structure": {"cell": {"a": 4.002, "b": 7.067, "c": 9.82}, "sites": [["Sr", "2a", 0, 0, 0], ["Ni", "4j", 0.5, 0, 0.2686], ["Al", "2d", 0.5, 0, 0.5], ["Al", "8l", 0, 0.1884, 0.3356]], "relaxed_in": "r²SCAN", "starting_structure": "a calculated one, made by putting other elements into a structure from the Materials Project or the Crystallography Open Database and relaxing it with the learned potential PET-OMat"}, "values": {"plasma_frequency_eV": 4.63, "rms_fermi_velocity_1e5_m_per_s": 6.65, "resistivity_times_mean_free_path_1e-16_ohm_m2": 16.6, "lowest_plasma_frequency_eV": 4.07, "highest_plasma_frequency_eV": 5.41, "resistivity_times_mean_free_path_along_best_axis_1e-16_ohm_m2": 12.9, "resistivity_times_mean_free_path_along_worst_axis_1e-16_ohm_m2": 20.3}, "ground_state": {"method": "r²SCAN", "program": "dft", "energy_above_hull_meV_per_atom": 2, "magnetic_order": "none"}, "notes_on_the_results": {"notes": ["The plasma frequency is 5.41 eV along a, 4.31 along c and 4.07 along b, with a root mean square of 4.63. On their own k-mesh, these sums have 0.32 states per eV and atom at the Fermi level.", "The resistivity times λ is 12.9 × 10⁻¹⁶ Ω m² along a, 18.6 along c and 20.3 along b, with a harmonic mean of 16.6."]}, "run_times": {"this_property": ["r²SCAN single point with band energies (8 atoms, 320 k-points, bands at 98 k-points): 17 s on 4 vCPUs (AMD EPYC).", "r²SCAN single point with band energies, 6 runs (8 atoms, 320 k-points): from 9 s (bands at 244 k-points) to 23 s (bands at 1,976 k-points) on 16 vCPUs (AMD EPYC), summing to 82 s.", "BoltzTraP2, band interpolation and Boltzmann transport, 4 runs (8 atoms, 5 bands): from 9 s (98 irreducible k-points) to 31 s (1,976 irreducible k-points) on 4 vCPUs (AMD EPYC), summing to 64 s.", "Together these used 27 vCPU-minutes."]}}